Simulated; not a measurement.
{"formula": "Rh6PtCu", "space_group": "C2/m", "property": "electric field gradients and quadrupole couplings", "method": {"name": "r²SCAN", "program": "dft", "known_error": "These runs use's own PAW data, which differ from the ground state's."}, "notes": ["The gradients are for atoms at rest. Vzz is the tensor's principal value of largest size. A coupling is the size of eQVzz/h, for the isotope's tabulated quadrupole moment Q (Stone, IAEA, INDC(NDS)-0833, 2021). A site's number counts its element's sites in the structure's order.", "Spin–orbit coupling is left out, which can move the gradients at and beside Pt. In our tests it moved some heavy elements' by next to nothing, and Bi's in Bi₂Se₃ by over half.", "We haven't compared a gradient at Pt with measurement, so the known error doesn't cover it."], "caution": "Some of these results are doubtful; see the notes after them.", "structure": {"cell": {"a": 8.481, "b": 3.802, "c": 7.593, "beta": 116.54}, "sites": [["Rh", "4i", 0.2452, 0, 0.8677], ["Rh", "4i", 0.2525, 0, 0.3805], ["Rh", "4i", 0.4994, 0, 0.7491], ["Pt", "2a", 0, 0, 0], ["Cu", "2c", 0, 0, 0.5]], "relaxed_in": "r²SCAN", "starting_structure": "a calculated one from the Alexandria database"}, "values": {"sites": {"Rh1": {"Vzz_1e21_V_per_m2": -1.67, "asymmetry": 0.93}, "Rh2": {"Vzz_1e21_V_per_m2": 1.01, "asymmetry": 0.55}, "Rh3": {"Vzz_1e21_V_per_m2": 0.39, "asymmetry": 0.63}, "Pt": {"Vzz_1e21_V_per_m2": -4.62, "asymmetry": 0.33, "Vzz_axis": "at 41° to its shortest bond (to Rh)"}, "Cu": {"Vzz_1e21_V_per_m2": 0.67, "asymmetry": 0.65, "isotope": "63Cu", "quadrupole_coupling_size_MHz": 3.57, "highest_NQR_line_MHz": 1.91}}}, "ground_state": {"method": "r²SCAN", "program": "dft", "energy_above_hull_meV_per_atom": 54, "magnetic_order": "none"}, "notes_on_the_results": {"notes": ["By Löwdin's projections in the DFT code, Pt's d orbitals hold 8.82 electrons, and dxy + dx²−y² − (dxz + dyz)/2 − dz² is −0.07, with z along the axis of Vzz. These counts move charge from anions to cations, so they compare only between sites with like neighbours, and to about 0.03 electron. A positive imbalance makes Vzz more positive, but uneven p orbitals, which aren't counted, often outweigh it.", "The gradient at Pt is what is left of large parts that cancel.", "At Rh1, Rh2, Rh3 and Cu, a coarser mesh of k-points may change the gradient by up to a quarter, or by 0.04 × 10²¹ V/m² where it is small.", "Where the asymmetry is near 1, Vzz's sign and axis say little."]}, "run_times": {"this_property": ["r²SCAN single point with electric field gradients (8 atoms, 3,888 k-points): 69 s on 16 vCPUs (Intel Xeon).", "r²SCAN single point with electric field gradients on a coarser k-mesh as a check (8 atoms, 1,944 k-points): 96 s on 4 vCPUs (Intel Xeon).", "r²SCAN single point (8 atoms, 882 k-points): 16 s on 16 vCPUs (AMD EPYC).", "Together these used 29 vCPU-minutes."]}}